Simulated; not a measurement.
{"formula": "CoSe", "space_group": "P4/nmm", "property": "magnetic moments under pressure", "method": {"name": "r²SCAN+rVV10, from cells of slightly less and more volume with the shape and atoms relaxed, at 0 K", "program": "dft", "known_error": "In our tests of r²SCAN on three strongly magnetic metals, the net moment's fall with pressure was within 12% of the measured one in two of them, but three times too small in YFe₂, and in 29 crystals whose d ln m/d ln V was 1 or more, another meta-GGA found no magnetic order in half, and typically differed by a factor of two in the rest."}, "notes": ["Its molecules, chains or layers are only weakly bound to one another, so the modulus, and any slope per GPa, is rough.", "The remaining notes are on the crystal's structure and ground state.", "Without a U, r²SCAN+rVV10 can turn an insulating sulfide or selenide with moments into a metal, as r²SCAN did GaV₄S₈ in our tests, though most such metals had no gap in HSE06 either.", "r²SCAN+rVV10 can give a metal moments that are too large, or that the real one lacks, and can choose the wrong order.", "r²SCAN puts the magnetic metals Cr, Fe and Co too low in energy beside many of their compounds, so this crystal's energy above the hull may be too high."], "caution": "Some of these results are doubtful; see the notes after them.", "structure": {"origin_choice": 2, "cell": {"a": 3.672, "c": 5.452}, "sites": [["Co", "2a", 0.75, 0.25, 0], ["Se", "2c", 0.25, 0.25, 0.2668]], "relaxed_in": "r²SCAN+rVV10", "starting_structure": "a calculated one from the Open Quantum Materials Database"}, "values": {"log_moment_slope_with_log_volume": 1.01, "hydrostatic_bulk_modulus_GPa": 32.6}, "ground_state": {"method": "r²SCAN+rVV10", "program": "dft", "energy_above_hull_meV_per_atom": 106, "magnetic_order": "antiferromagnetic"}, "notes_on_the_results": {"notes": ["With 2% less and more volume (steps of 0.02 in ln V), and the shape and atoms relaxed, in the same magnetic order, the pressure changes by +0.71 and −0.59 GPa, which is a bulk modulus of 32.6 GPa. Each 1% of volume changes a by 0.20% and c by 0.60%.", "The integral of the spin density's size, which is 0.88 μB per atom, changes by −2.08% when squeezed and by +1.96% when stretched, so d ln m/d ln V is 1.01.", "Its elastic constants didn't settle whether the structure is mechanically stable, and these results are for it with its symmetry kept.", "The remaining notes are on the crystal's structure and ground state.", "Another structure of this formula, one built by analogy with a form of MnSe, in space group F-43m, lies 73 meV per atom below the crystal.", "Another structure of this formula, one from the Materials Project in space group P6_3/mmc, lies 39 meV per atom below the crystal."]}, "run_times": {"this_property": ["r²SCAN+rVV10 relaxation in a fixed cell, 6 runs (8 atoms, 600 k-points, spin-polarised): from 14 s (1 step) to 23 s (3 steps) on 16 vCPUs (AMD EPYC), summing to 1.8 min."]}}